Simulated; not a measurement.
{"formula": "Mg2MnNbO6", "space_group": "P1", "property": "electric field gradients and quadrupole couplings", "method": {"name": "r²SCAN+U (U = 1.7 eV on Mn)", "program": "dft", "known_error": "In our tests on 74 crystals, none a known magnet or with a U, 83 quadrupole couplings lay typically 10% from the measured ones, but small ones can be far off, and in four salts with nearly degenerate d orbitals Fe's Mössbauer splittings were mostly 1.6 to 3 times too large."}, "notes": ["The gradients are for atoms at rest. Vzz is the tensor's principal value of largest size. A coupling is the size of eQVzz/h, for the isotope's tabulated quadrupole moment Q (Stone, IAEA, INDC(NDS)-0833, 2021). A site's number counts its element's sites in the structure's order.", "The gradients are those of the magnetic state, whose order, uneven filling of the orbitals or slight distortion can give a site a gradient or an asymmetry that the structure's symmetry forbids. Where it makes a site's atoms differ, the largest is given. An NQR line leaves out the hyperfine field of that order, which would split it.", "The remaining notes are on the crystal's structure and ground state.", "In our tests on oxides, the gap in r²SCAN with a U missed measured ones by 0.5 eV on average, and was about as often too wide as too narrow.", "r²SCAN+U can choose the wrong magnetic order, or give one to a crystal that really has none."], "caution": "Some of these results are doubtful; see the notes after them.", "structure": {"cell": {"a": 5.053, "b": 5.159, "c": 5.419, "alpha": 62.55, "beta": 89.64, "gamma": 61.61}, "sites": [["Mg", "1a", 0, 0, 0], ["Mg", "1a", 0.5013, 0.0086, 0.4863], ["Mn", "1a", 0.7852, 0.4325, 0.3635], ["Nb", "1a", 0.2866, 0.4274, 0.8632], ["O", "1a", 0.0676, 0.5264, 0.1635], ["O", "1a", 0.2127, 0.8783, 0.6967], ["O", "1a", 0.3905, 0.9503, 0.156], ["O", "1a", 0.5785, 0.2543, 0.6592], ["O", "1a", 0.6883, 0.2482, 0.1701], ["O", "1a", 0.9133, 0.5272, 0.6502]], "relaxed_in": "r²SCAN+U (U = 1.7 eV on Mn)", "starting_structure": "a calculated one from the Alexandria database"}, "values": {"sites": {"Mg1": {"Vzz_1e21_V_per_m2": 1.3, "asymmetry": 0.17, "isotope": "25Mg", "quadrupole_coupling_size_MHz": 6.24, "highest_NQR_line_MHz": 1.86}, "Mg2": {"Vzz_1e21_V_per_m2": 1.32, "asymmetry": 0.26, "isotope": "25Mg", "quadrupole_coupling_size_MHz": 6.33, "highest_NQR_line_MHz": 1.87}, "Mn": {"Vzz_1e21_V_per_m2": -4.06, "asymmetry": 0.23, "isotope": "55Mn", "quadrupole_coupling_size_MHz": 32.4, "highest_NQR_line_MHz": 9.61}, "Nb": {"Vzz_1e21_V_per_m2": -9.19, "asymmetry": 0.2, "Vzz_axis": "towards a neighbouring O", "isotope": "93Nb", "quadrupole_coupling_size_MHz": 71.1, "highest_NQR_line_MHz": 11.8}, "O1": {"Vzz_1e21_V_per_m2": 5.94, "asymmetry": 0.16, "isotope": "17O", "quadrupole_coupling_size_MHz": 3.68, "highest_NQR_line_MHz": 1.1}, "O2": {"Vzz_1e21_V_per_m2": -3.04, "asymmetry": 0.3, "isotope": "17O", "quadrupole_coupling_size_MHz": 1.88, "highest_NQR_line_MHz": 0.555}, "O3": {"Vzz_1e21_V_per_m2": 2.96, "asymmetry": 0.87, "isotope": "17O", "quadrupole_coupling_size_MHz": 1.84, "highest_NQR_line_MHz": 0.496}, "O4": {"Vzz_1e21_V_per_m2": 3.71, "asymmetry": 0.54, "isotope": "17O", "quadrupole_coupling_size_MHz": 2.3, "highest_NQR_line_MHz": 0.655}, "O5": {"Vzz_1e21_V_per_m2": 6.31, "asymmetry": 0.38, "isotope": "17O", "quadrupole_coupling_size_MHz": 3.91, "highest_NQR_line_MHz": 1.14}, "O6": {"Vzz_1e21_V_per_m2": 3.8, "asymmetry": 0.68, "isotope": "17O", "quadrupole_coupling_size_MHz": 2.35, "highest_NQR_line_MHz": 0.657}}}, "ground_state": {"method": "r²SCAN+U", "program": "dft", "energy_above_hull_meV_per_atom": 48, "magnetic_order": "antiferromagnetic"}, "notes_on_the_results": {"notes": ["By Löwdin's projections, Nb's d orbitals hold 3.08 electrons, and dxy + dx²−y² − (dxz + dyz)/2 − dz² is −0.07, with z along the axis of Vzz. These counts move charge from anions to cations, so they compare only between sites with like neighbours, and to about 0.03 electron. A positive imbalance makes Vzz more positive, but uneven p orbitals, which aren't counted, often outweigh it.", "Where the asymmetry is near 1, Vzz's sign and axis say little.", "The remaining notes are on the crystal's structure and ground state.", "The electrons with a U may settle in several states, and this is the lowest that a search found in this cell."]}, "run_times": {"this_property": ["r²SCAN+U single point with electric field gradients (20 atoms, 192 k-points, spin-polarised): 57 s on 16 vCPUs (AMD EPYC).", "r²SCAN+U single point (20 atoms, 192 k-points, spin-polarised): 78 s on 16 vCPUs (AMD EPYC).", "Together these used 36 vCPU-minutes."]}}